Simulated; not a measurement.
{"formula": "NaAlH4", "space_group": "I4_1/a", "property": "Bader charges", "method": {"name": "r²SCAN, with Bader's analysis of the density", "program": "our DFT code", "known_error": "In our tests on over 100 crystals, our DFT code's and VASP's mean charges of an element differed by 0.01 e in the median, and by about 0.3 e at most, in perchlorates, where our DFT code's match a calculation with all the electrons."}, "notes": ["A Bader charge is not an oxidation state: in a salt it's usually smaller, and in an alloy it also counts how the atoms share the space.", "Our own script averages the atoms' charges, and gives any maximum of the density on a bond between two like atoms of a non-metal or metalloid to those atoms.", "The remaining notes are on the crystal's structure and ground state.", "The gap in r²SCAN is typically 20 to 30% too narrow, by our tests."], "caution": "The crystal's structure or ground state is in some doubt; see the notes after the results.", "structure": {"origin_choice": 2, "cell": {"a": 4.957, "c": 11.052}, "sites": [["Na", "4a", 0, 0.25, 0.125], ["Al", "4b", 0, 0.25, 0.625], ["H", "16f", 0.1403, 0.013, 0.7055]], "relaxed_in": "r²SCAN", "starting_structure": "a measured one from the Crystallography Open Database"}, "values": {"mean_charges_e": {"Na": 0.87, "Al": 2.3, "H": -0.79}, "mean_basin_volumes_Å3": {"Na": 9.5, "Al": 5.6, "H": 13.2}}, "ground_state": {"method": "r²SCAN", "program": "our DFT code", "energy_above_hull_meV_per_atom": 0, "magnetic_order": "none"}, "notes_on_the_results": {"notes": ["The remaining notes are on the crystal's structure and ground state.", "Its volume ends 5% smaller than in the measured structure from which it began, which is beyond the usual error.", "Only estimates put some other structures of this formula higher, so one may still be lower. They rest partly on a stored DFT result in our DFT code's r²SCAN, and partly on structures that a learned potential relaxed, and DFT didn't."]}, "run_times": {"this_property": ["Our DFT code, r²SCAN single point with Bader charges (12 atoms, 288 k-points): 6 s on 4 vCPUs (AMD EPYC)."]}}